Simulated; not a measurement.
{"formula": "LuPO4", "space_group": "I4_1/amd", "property": "the elastic constants, and the bulk, shear and Young's moduli", "method": {"name": "small strains, starting from the crystal as relaxed in LDA", "program": "our DFT code", "run_in": "LDA", "as_run": ["Our DFT code strained the relaxed crystal, in LDA."], "in_general": "The cell is strained slightly along each independent direction, its atoms are relaxed, and the elastic constants are read from the stresses, in the ground state's own method and magnetic order. The moduli are Hill's means for a dense polycrystal at 0 K. They say how a perfect crystal gives at first, and nothing of when it yields or breaks. Our DFT code, VASP or ABINIT gives the forces and stresses, and our own scripts fit the constants to them. Outside our DFT code they also relax the atoms, and they correct VASP's stress for its cutoff."}, "notes": ["Our DFT code strained the relaxed crystal, in LDA."], "caution": "Some of these results are doubtful; see the notes after them.", "structure": {"origin_choice": 2, "cell": {"a": 6.709, "c": 5.893}, "sites": [["Lu", "4a", 0, 0.75, 0.125], ["P", "4b", 0, 0.25, 0.375], ["O", "16h", 0, 0.0719, 0.2111]], "relaxed_in": "LDA", "starting_structure": "a measured one from the Crystallography Open Database"}, "values": {"bulk_modulus_in_GPa": 176, "shear_modulus_in_GPa": 78, "Young's_modulus_in_GPa": 204}, "notes_on_the_results": {"notes": ["Elastic constants in GPa (atoms relaxed under strains of about 1%, x along a and y in the plane of a and b): C₁₁ = 332, C₁₂ = 40.3, C₁₃ = 115, C₃₃ = 408, C₄₄ = 87.0, C₆₆ = 24.2.", "A polycrystal, by Hill's mean: bulk modulus 176 GPa, shear modulus 77.9 GPa, Young's modulus 204 GPa, Poisson's ratio 0.31. The crystal is so anisotropic that the mean is only a rough guide, since Reuss's and Voigt's bounds put the shear modulus between 62.7 and 93.1 GPa."]}, "run_times": {"this_calculation": ["Our DFT code, LDA relaxation in a fixed cell for the elastic constants, 4 runs (12 atoms, 144 k-points): from 11 s (4 steps) to 15 s (6 steps) on 4 vCPUs (AMD EPYC), summing to 53 s."]}}